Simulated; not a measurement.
{"formula": "Nb2Sb2S7", "space_group": "Imm2", "property": "band gap under pressure", "method": {"name": "r²SCAN+rVV10, from cells of slightly less and more volume with the shape and atoms relaxed, at 0 K", "program": "dft", "known_error": "In our tests of r²SCAN on nine mostly stiff crystals without moments, the gap's dE/d ln V was on average 1.0 eV from the measured one and its dE/dP 7 meV per GPa, though a soft crystal's error per GPa can be many times that."}, "notes": ["The slopes leave out spin–orbit coupling, which can change them."], "caution": "Some of these results are doubtful; see the notes after them.", "structure": {"cell": {"a": 3.491, "b": 13.279, "c": 12.044}, "sites": [["Nb", "2a", 0, 0, 0], ["Nb", "2b", 0, 0.5, 0.2544], ["Sb", "4d", 0, 0.201, 0.5267], ["S", "2a", 0, 0, 0.5938], ["S", "4d", 0, 0.1147, 0.8455], ["S", "4d", 0, 0.3078, 0.1728], ["S", "4d", 0, 0.39, 0.5839]], "relaxed_in": "r²SCAN+rVV10", "starting_structure": "a calculated one from the Alexandria database"}, "values": {"gap_slope_with_pressure_meV_per_GPa": -49.9, "gap_slope_with_log_volume_eV": 0.69, "least_direct_gap_slope_with_log_volume_eV": 0.1, "hydrostatic_bulk_modulus_GPa": 13.9}, "ground_state": {"method": "r²SCAN+rVV10", "program": "dft", "energy_above_hull_meV_per_atom": 98, "band_gap_eV": 0.5, "band_gap_with_spin_orbit_eV": 0.49, "magnetic_order": "none"}, "notes_on_the_results": {"notes": ["With 2% less and more volume (steps of 0.02 in ln V), and the shape and atoms relaxed, the pressure changes by +0.28 and −0.27 GPa, which is a bulk modulus of 13.9 GPa. Each 1% of volume changes a by −0.03%, b by 0.07% and c by 0.96%.", "The r²SCAN+rVV10 gap changes by −17 meV when squeezed and by +10 meV when stretched, so dE/d ln V is 0.69 eV and dE/dP is −49.9 meV per GPa. The two sides differ, so that slope is rough.", "The least direct gap changes by −3 meV when squeezed and by +1 meV when stretched, so its dE/d ln V is 0.10 eV and its dE/dP is −7.5 meV per GPa. The two sides differ, so that slope is rough.", "A slope of under 1 eV in the volume is within the method's error, so even its sign is unsure.", "The remaining notes are on the crystal's structure and ground state.", "In r²SCAN+rVV10, a gap as narrow as this crystal's is often half the real one, or less."]}, "run_times": {"this_property": ["r²SCAN+rVV10 relaxation in a fixed cell, 6 runs (11 atoms, 135 k-points): from 15 s (4 steps) to 26 s (6 steps) on 16 vCPUs, summing to 2.1 min.", "r²SCAN+rVV10 single point with band energies, 3 runs (11 atoms, 81 k-points, bands at 52 k-points): 10 to 15 s each on 16 vCPUs (AMD EPYC), summing to 36 s.", "Together these used 43 vCPU-minutes."]}}